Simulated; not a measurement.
{"formula": "La2Ir4GaGe3", "space_group": "P-4m2", "property": "orbital make-up of the electronic states", "method": {"name": "r²SCAN, with Löwdin's projections of the states", "program": "our DFT code", "known_error": "In our tests on 61 crystals, our DFT code and VASP agreed within 0.05 eV on a centre and 1 point on a share nine times in ten, but another choice of orbitals often changes a share by 10 to 60% of itself, and typically moves a centre by 0.1 eV, or by 0.3 for an early metal's d and 0.7 for a metal's p."}, "notes": ["Our DFT code projects the states on free atoms' orbitals, made orthogonal by Löwdin's method, and our own script averages over energy, so counts and shares are approximate.", "A shell's centre is the mean energy of the middle 80% of its filled states, over all its element's atoms, and its marks are the means around their 10% and 90% points. Its count includes its share of the bonds, so a formally empty shell has one too.", "Energies are from the Fermi level, and states are counted down to −12 eV, or −17 for La 5d, Ga 4s, Ga 4p, Ge 4s and Ge 4p. A shell may have gaps between its marks, so its centre is a mean and needn't be a level. Weight in a distant band can pull a mark far out, and the centre too.", "Densities of states are of both spins, and are converged to about 5%, except beside narrow peaks and in dips. Those at the Fermi level are averaged over about 0.1 eV, so beside a steep edge they take in its tail.", "The rest of the states lies in shells that aren't named, such as most elements' outer s, or in no orbital, as between the atoms. Most metals' empty p shells aren't projected on, so their neighbours' counts and shares take in part of that weight.", "The d shell of La is wide enough to take in part of the neighbours' states, so its weight in the filled states and at the Fermi level can be too high.", "The f shell of La is empty in the free atom, so its count is mixed in from other states, and its weight in the filled states and at the Fermi level depends much on the projection.", "These states are calculated without spin–orbit coupling, which would split Ir 5d."], "structure": {"cell": {"a": 4.263, "c": 10.288}, "sites": [["La", "2g", 0, 0.5, 0.2539], ["Ir", "1a", 0, 0, 0], ["Ir", "1b", 0.5, 0.5, 0], ["Ir", "2g", 0, 0.5, 0.6311], ["Ga", "1c", 0.5, 0.5, 0.5], ["Ge", "1d", 0, 0, 0.5], ["Ge", "2g", 0, 0.5, 0.8715]], "relaxed_in": "r²SCAN", "starting_structure": "a calculated one from the Alexandria database"}, "values": {"filled_shells": {"La 5d": {"electrons_per_atom": 2.1, "centre_eV": -2.94, "lower_mark_eV": -8.1, "upper_mark_eV": -0.3}, "La 4f": {"electrons_per_atom": 0.2, "centre_eV": -2.01, "lower_mark_eV": -5.0, "upper_mark_eV": -0.2}, "Ir 5d": {"electrons_per_atom": 8.1, "centre_eV": -2.93, "lower_mark_eV": -5.2, "upper_mark_eV": -1.3}, "Ga 4s": {"electrons_per_atom": 1.2, "centre_eV": -6.92, "lower_mark_eV": -9.5, "upper_mark_eV": -2.2}, "Ga 4p": {"electrons_per_atom": 2.0, "centre_eV": -3.82, "lower_mark_eV": -9.6, "upper_mark_eV": -0.4}, "Ge 4s": {"electrons_per_atom": 1.3, "centre_eV": -9.46, "lower_mark_eV": -10.7, "upper_mark_eV": -3.9}, "Ge 4p": {"electrons_per_atom": 2.8, "centre_eV": -3.99, "lower_mark_eV": -6.6, "upper_mark_eV": -0.9}}, "states_at_the_fermi_level_per_eV_per_atom": 0.6, "mean_states_per_eV_per_atom_in_ranges_from_the_fermi_level": {"−1.5 to 0 eV": 0.51, "−0.3 to 0 eV": 0.61, "0 to 0.3 eV": 0.51, "0 to 1.5 eV": 0.5}, "shares_at_the_fermi_level_percent": {"Ir 5d": 33, "La 5d": 25, "Ge 4p": 20, "Ga 4p": 9, "La 4f": 3, "Ge 4s": 2, "Ga 4s": 1, "the rest": 6}, "states_at_the_fermi_level_per_eV_per_atom_of_its_element": {"La 5d": 0.76, "La 4f": 0.1, "Ir 5d": 0.49, "Ga 4s": 0.045, "Ga 4p": 0.53, "Ge 4s": 0.042, "Ge 4p": 0.41}}, "ground_state": {"method": "r²SCAN", "program": "our DFT code", "energy_above_hull_meV_per_atom": 0, "magnetic_order": "none"}, "notes_on_the_results": {"notes": ["Within 1.5 eV of the Fermi level the density of states, per eV and atom and averaged over about 0.1 eV, is highest (0.72) at the lower end of that range. Within 1.5 eV of the Fermi level it is lowest (0.34) at the upper end of that range."]}, "run_times": {"this_property": ["Our DFT code, r²SCAN single point with density of states (10 atoms, 256 k-points, 1,792-point k-mesh for the density of states): 35 s on 16 vCPUs (AMD EPYC)."]}}